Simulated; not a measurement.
{"formula": "Cs2CuPS4", "space_group": "Fddd", "property": "spin–orbit splittings at the band edges", "method": {"name": "r²SCAN with spin–orbit coupling", "program": "dft", "known_error": "In our tests on 11 semiconductors with no atom heavier than tellurium, r²SCAN's split-off energies were typically 5% under the measured ones (in Carrier and Wei, arXiv:cond-mat/0403409), while its gaps are usually too narrow, and its spin splittings have had only one test against measurement (Sakano et al., arXiv:1205.3005)."}, "notes": ["The bands, and so the gap, were made self-consistent with spin–orbit coupling, with no atom moved.", "The crystal has an inversion, which with time reversal keeps every level twofold, so no band's spins are split.", "Coordinates of k are in the reciprocal axes of the conventional cell.", "The remaining notes are on the crystal's structure and ground state.", "r²SCAN+rVV10 puts Cu's and Ag's filled d levels too high, so such a compound's gap is typically 0.6 to 1.1 eV too narrow, and can close."], "values": {"r²SCAN_gap_without_the_coupling_eV": 1.74, "r²SCAN_gap_with_the_coupling_eV": 1.73, "valence_top_at": "near k = (0.55, 0.01, 0.01)", "conduction_bottom_at": "Γ", "valence_spin_splitting_meV": 0, "valence_spin_splitting_coefficient_α_eV_Å": 0, "conduction_spin_splitting_meV": 0, "conduction_spin_splitting_coefficient_α_eV_Å": 0}, "structure": {"origin_choice": 2, "cell": {"a": 5.829, "b": 13.001, "c": 24.031}, "sites": [["Cs", "16g", 0.125, 0.125, 0.3002], ["Cu", "8a", 0.125, 0.125, 0.125], ["P", "8b", 0.125, 0.125, 0.625], ["S", "32h", 0.0885, 0.2863, 0.8266]], "relaxed_in": "r²SCAN+rVV10", "starting_structure": "a calculated one from the Alexandria database"}, "ground_state": {"method": "r²SCAN+rVV10", "program": "dft", "energy_above_hull_meV_per_atom": 43, "magnetic_order": "none"}, "notes_on_the_results": {"notes": ["Without the coupling, neither edge is a threefold level that lies clear of the other bands, so no split-off energy is given."]}, "run_times": {"this_property": ["r²SCAN single point, 2 runs (16 atoms): 12 s (20 k-points) and 30 s (120 k-points) on 4 vCPUs (Intel Xeon).", "r²SCAN single point with band energies (16 atoms, 20 k-points, bands at 42 k-points): 11 s on 16 vCPUs (Intel Xeon).", "r²SCAN single point with band energies (16 atoms, 20 k-points, bands at 12 k-points): 12 s on 4 vCPUs (Intel Xeon).", "r²SCAN+SOC single point with band energies (16 atoms, 20 k-points, with a search for the band edges over many further k-points): 13 s on 16 vCPUs (AMD EPYC).", "Together these used 10 vCPU-minutes."]}}